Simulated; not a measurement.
{"film": "amorphous Sc₂O₃", "gas": "H₂", "method": "Plane-wave PAW DFT in VASP 6.6.1, at Γ, in fixed periodic cells with one neutral molecule or atom of the gas. The learned potential PET-MAD-S 1.6, with D3, proposed the sites and paths, and chose the optimiser's steps. Any structure here was then relaxed on r²SCAN+rVV10's own forces, with a cutoff of 400 eV and VASP's standard PAW datasets for most non-metals. Those settings also gave the vibrations, and leave multiple bonds such as N₂'s about 1% too long. Energies are single points at those structures, with more accurate datasets and a cutoff of 600 eV, in r²SCAN+rVV10, rev-vdW-DF2, PBE0-D3(BJ) and r²SCAN. The last lacks long-range dispersion, and any of them may prefer another site or path than the first's. Spin is assumed to be absent. Energies have no zero-point or thermal term, unless they say so.", "cells": "The film is modelled by 6 periodic cells, with no surface, which were chosen from 11 for a low energy and a wide gap. First the learned potential PET-MAD-S 1.6 quenched them from the melt at a median of about 300 K/ps, with springs to keep hot anions from pairing. r²SCAN, in an earlier build of our DFT code, then aged each by keeping whichever of over 100 local disturbances lowered it, and r²SCAN+rVV10 relaxed it to zero stress. This case tried 5 of them, with their atoms relaxed again in VASP.", "check_against_measurements": "This case has no verdict of its own. r²SCAN+rVV10's medians, with zero-point energy, were compared with measurements by marks that were set beforehand. For He, Ne, H₂, O₂, Ar and N₂ in plain, melt-quenched amorphous SiO₂ they're 0.07 eV from silica glass's heats of solution on average, and five bind too strongly. That passes the mark of 0.1 eV, but is 64% of their mean size, so it shows little more than that they're small. SiO₂ of ordinary density that was built by bond switching does the same.", "known_errors": "These are in r²SCAN+rVV10, with percentages of the values' mean size. A case's cells scatter by 0.12 eV (33%) on average, as a standard deviation, so a median of five is itself rough. In cells of 22 films, nearly all of light elements, eight k-points, relaxing at the final settings, or single points in a second code (our DFT code) each moved the value by at most 0.006 eV (under 2%) on average, as did eight copies of the cell with one molecule, in the learned potential. A harder search from another seed found a site more than 0.05 eV lower in 1 of 30 cells, by 0.38 eV (57% of that one).", "film_alone": {"atoms_in_a_cell": {"O": 63, "Sc": 42}, "density_g_per_cm3": 3.84, "median_gap_at_Γ_eV": {"r²SCAN+rVV10": 4.22, "rev-vdW-DF2": 3.73, "PBE0-D3(BJ)": 6.22, "r²SCAN": 4.23}}, "definitions": "A cell's energy of solution is that of moving one molecule or atom from the vacuum to the lowest site found in that cell, and is negative where it binds. The gas has to stay whole, with no new covalent bond, though it may bind to a metal's ion, and H₂O, NH₃, HF and H₂ to any cation. The potential relaxed it from dozens of starts in each cell, and r²SCAN+rVV10 from the lowest few of those. A real film also has rare sites that cells so small lack, which could hold the first of a gas more tightly. The gas's vibrations are harmonic, with the film held. One whose force constant is negative or under 0.05 eV/Å² is listed as soft, and is raised to that wherever it's used. The film's strain energy is that of its atoms as they stand, with the gas taken away, minus the relaxed film's. Two of the film's atoms count as bonded up to 0.33 Å beyond their covalent radii's sum, but not a metal to a metal, Si or Ge, nor two cations that only share an edge. A bond is listed as broken or made only if their distance also changes by more than 0.5 Å.", "cells_with_a_value": 5, "doubts": ["Some of these results are doubtful; see the notes after them."], "free_gas_in_r²SCAN+rVV10": {"bonds_Å": [0.742], "wavenumbers_per_cm": [4400]}, "median_energy_of_solution_eV": {"r²SCAN+rVV10": 0.41, "rev-vdW-DF2": 0.5, "PBE0-D3(BJ)": 0.32, "r²SCAN": 0.53}, "methods_with_dispersion_agree": {"on_the_sign": true, "spread_eV": 0.18, "as_a_percent_of_r²SCAN+rVV10's": 44}, "r²SCAN+rVV10's_median_with_the_gas's_zero-point_energy_eV": 0.59, "by_cell": {"cell 1": {"energy_above_the_free_gas_eV": {"r²SCAN+rVV10": 0.67, "rev-vdW-DF2": 0.76, "PBE0-D3(BJ)": 0.53, "r²SCAN": 0.79}, "r²SCAN+rVV10": {"zero-point_energy_above_the_free_gas's_eV": 0.19, "gas's_wavenumbers_per_cm": [420, 600, 700, 780, 850, 4120], "gas's_bonds_Å": [0.757], "nearest_contacts_Å": "H···O 1.85, H···O 2.25, H···O 2.27, H···O 2.30, H···Sc 2.42, H···Sc 2.43", "gas's_Bader_charge": -0.04, "from_its_centre_to_the_untouched_film's_nearest_atom_Å": 1.95, "film's_largest_move_Å": "Sc 0.30", "film's_strain_energy_eV": 0.25, "film's_bonds_changed": {"broken": {"Sc–O": 1}}, "gas's_atoms_from_its_centre_Å": "H 0.24 0.20 0.21; H -0.24 -0.20 -0.21", "film's_atoms_within_4_Å_of_that_centre": "O 1.10 0.83 1.73; O 0.99 0.02 -2.11; Sc -0.17 1.71 -1.72; O -2.08 -0.95 0.84; Sc -2.05 1.21 0.54; O -1.99 0.68 -1.42; O -0.61 2.62 0.13; Sc -0.23 -0.37 2.67; O 0.54 -2.63 -0.36; Sc 2.10 -1.68 -1.40; Sc -1.07 -2.87 0.97; O 3.24 -1.03 0.16; Sc 0.85 2.75 1.84; O -2.10 0.94 2.59; O 1.74 2.42 -1.77; Sc -3.02 -1.38 -1.05; Sc 2.95 -0.11 1.94; O -1.66 -1.78 -2.63; Sc -0.02 -0.88 -3.57; O 1.68 -1.43 2.96; O -0.68 -2.35 2.87; O -2.13 -3.31 -0.63"}}, "cell 2": {"energy_above_the_free_gas_eV": {"r²SCAN+rVV10": 0.41, "rev-vdW-DF2": 0.5, "PBE0-D3(BJ)": 0.32, "r²SCAN": 0.53}, "r²SCAN+rVV10": {"zero-point_energy_above_the_free_gas's_eV": 0.18, "gas's_wavenumbers_per_cm": [390, 400, 720, 760, 1030, 4060], "gas's_bonds_Å": [0.761], "nearest_contacts_Å": "H···O 1.98, H···O 2.23, H···Sc 2.28, H···O 2.30, H···Sc 2.37, H···O 2.38", "gas's_Bader_charge": -0.03, "from_its_centre_to_the_untouched_film's_nearest_atom_Å": 2.01, "film's_largest_move_Å": "O 0.27", "film's_strain_energy_eV": 0.15, "film's_bonds_changed": "none", "gas's_atoms_from_its_centre_Å": "H -0.06 -0.10 -0.36; H 0.06 0.10 0.36", "film's_atoms_within_4_Å_of_that_centre": "O 0.72 1.72 1.29; Sc -0.04 -2.23 0.44; Sc 1.75 1.54 -0.49; O -1.87 -1.40 -0.57; O 1.02 0.69 -2.23; O 1.19 -1.96 -1.15; Sc -1.08 2.39 0.44; O 1.37 -1.32 1.90; O -2.35 0.94 1.30; O -1.40 -1.79 2.06; O 0.32 3.01 -1.01; Sc -2.57 0.03 -1.94; O -2.09 1.89 -1.58; Sc 0.86 -1.18 -2.96; Sc -3.00 -1.00 1.05; O -1.10 -0.90 -3.14; O 3.44 0.64 0.14; Sc -0.03 -1.05 3.44; Sc 3.39 -0.61 1.70; Sc 1.45 1.92 3.07"}}, "cell 3": {"energy_above_the_free_gas_eV": {"r²SCAN+rVV10": 0.1, "rev-vdW-DF2": 0.17, "PBE0-D3(BJ)": 0.04, "r²SCAN": 0.23}, "r²SCAN+rVV10": {"zero-point_energy_above_the_free_gas's_eV": 0.16, "gas's_wavenumbers_per_cm": [150, 430, 610, 670, 950, 4110], "gas's_bonds_Å": [0.759], "nearest_contacts_Å": "H···O 2.06, H···Sc 2.26, H···O 2.30, H···O 2.39, H···Sc 2.49, H···O 2.49", "gas's_Bader_charge": -0.04, "from_its_centre_to_the_untouched_film's_nearest_atom_Å": 2.25, "film's_largest_move_Å": "O 0.10", "film's_strain_energy_eV": 0.04, "film's_bonds_changed": "none", "gas's_atoms_from_its_centre_Å": "H -0.09 0.24 0.28; H 0.09 -0.24 -0.28", "film's_atoms_within_4_Å_of_that_centre": "Sc 2.11 0.18 0.78; O -0.72 -1.42 -1.77; Sc -2.26 -0.05 -1.09; O -2.01 1.50 0.45; O 2.01 -1.78 0.11; O 1.05 1.76 1.73; O 1.28 -0.78 2.45; O -1.15 1.13 -2.46; Sc -0.59 2.80 1.08; O -2.88 -1.11 0.56; O 2.47 1.74 -0.83; Sc 0.94 -2.63 -1.43; O 1.80 -0.98 -2.67; Sc 0.19 0.78 3.34; O -1.59 -0.12 3.07; Sc 0.09 -0.12 -3.48; Sc 1.13 -2.87 1.82; Sc -2.31 -1.98 2.38; O 0.60 3.92 -0.08; Sc 3.16 0.50 -2.37"}}, "cell 4": {"energy_above_the_free_gas_eV": {"r²SCAN+rVV10": 0.14, "rev-vdW-DF2": 0.2, "PBE0-D3(BJ)": 0.12, "r²SCAN": 0.27}, "r²SCAN+rVV10": {"zero-point_energy_above_the_free_gas's_eV": 0.14, "gas's_wavenumbers_per_cm": [340, 400, 530, 580, 730, 4140], "gas's_bonds_Å": [0.757], "nearest_contacts_Å": "H···O 2.06, H···O 2.30, H···Sc 2.50, H···O 2.52, H···Sc 2.70, H···O 2.75", "gas's_Bader_charge": -0.04, "from_its_centre_to_the_untouched_film's_nearest_atom_Å": 2.11, "film's_largest_move_Å": "O 1.00", "film's_strain_energy_eV": 0.14, "part_of_that_which_stays_once_the_film_is_relaxed_without_the_gas_eV": 0.08, "film's_bonds_changed": {"broken": {"Sc–O": 1}, "made": {"Sc–O": 2}}, "gas's_atoms_from_its_centre_Å": "H -0.22 -0.22 -0.21; H 0.22 0.22 0.21", "film's_atoms_within_4_Å_of_that_centre": "O -1.74 -1.29 -1.11; Sc 0.06 2.11 -1.42; O 2.35 1.05 0.36; O -0.74 2.55 0.37; Sc 2.47 -0.44 -1.12; O 1.18 0.60 -2.51; O -1.90 -1.10 1.84; O 1.42 -2.12 -1.34; O 0.73 -1.46 2.57; Sc -3.02 -0.60 0.25; Sc 2.37 -0.22 2.03; O -1.29 1.42 -2.66; Sc -0.50 -2.90 -1.46; O 1.12 1.15 2.95; Sc -0.65 -0.05 3.38; O 3.09 -1.49 0.62; O -3.27 1.43 -0.29; Sc 0.09 2.80 2.27; Sc -0.66 -2.98 2.04; Sc -0.54 -0.16 -3.67; O -1.62 1.77 2.87; O 2.06 2.94 -1.69"}}, "cell 5": {"energy_above_the_free_gas_eV": {"r²SCAN+rVV10": 0.48, "rev-vdW-DF2": 0.57, "PBE0-D3(BJ)": 0.39, "r²SCAN": 0.6}, "r²SCAN+rVV10": {"zero-point_energy_above_the_free_gas's_eV": 0.22, "gas's_wavenumbers_per_cm": [560, 600, 690, 800, 1240, 4010], "gas's_bonds_Å": [0.763], "nearest_contacts_Å": "H···O 1.84, H···Sc 2.17, H···O 2.21, H···O 2.23, H···Sc 2.30, H···O 2.34", "gas's_Bader_charge": -0.03, "from_its_centre_to_the_untouched_film's_nearest_atom_Å": 2.07, "film's_largest_move_Å": "O 0.17", "film's_strain_energy_eV": 0.07, "film's_bonds_changed": "none", "gas's_atoms_from_its_centre_Å": "H 0.24 0.29 -0.05; H -0.24 -0.29 0.05", "film's_atoms_within_4_Å_of_that_centre": "Sc 1.52 -0.59 1.47; O -1.76 -1.31 0.24; Sc -0.85 0.76 -2.01; O 0.85 1.58 1.68; O -1.92 1.54 -0.44; O 0.59 2.08 -1.30; O 2.46 -0.31 -0.48; O 0.30 -0.85 -2.36; O 0.88 -2.38 0.58; O -0.18 -0.80 2.63; Sc 1.61 -2.01 -1.21; Sc -3.03 0.19 0.48; Sc -0.82 1.15 2.74; Sc -0.68 3.03 0.23; Sc -0.87 -2.63 1.55; Sc 2.60 1.18 -1.78; O -2.79 0.43 2.54; O 3.35 0.40 1.80; O -1.56 2.90 1.99; Sc -2.84 -2.51 -0.95"}}}, "notes_on_the_results": {"doubts": ["The gas broke up or bonded to the film in 118 of the learned potential's 1414 relaxations to a site. Those runs are left out. Many starts force it into tight places, so that share isn't a likelihood. Such a reaction could hold it more tightly, or carry it through in another form."]}, "run_times": ["r²SCAN+rVV10 relaxation and vibrations of the free gas, in VASP (2 atoms): 198 s on 16 vCPUs (AMD EPYC).", "single points in r²SCAN+rVV10, then rev-vdW-DF2, then r²SCAN, then PBE0-D3(BJ), in VASP, 16 runs (2 to 107 atoms): 162 to 6,314 s each on 16 vCPUs (AMD EPYC, Intel Xeon).", "r²SCAN+rVV10 relaxation of the film alone, in VASP, 10 runs (105 atoms): 303 to 1,128 s each on 16 vCPUs (AMD EPYC, Intel Xeon).", "the search for sites and paths with the learned potential PET-MAD-S 1.6, 5 runs (107 atoms): 2,535 to 10,217 s each on 16 vCPUs (AMD EPYC, Intel Xeon).", "r²SCAN+rVV10 relaxation of the gas at a site, in VASP, 19 runs (107 atoms): 263 to 866 s each on 16 vCPUs (AMD EPYC, Intel Xeon).", "r²SCAN+rVV10 search for the saddle at a top, in VASP, 42 runs (107 atoms): 547 to 4,341 s each on 16 vCPUs (AMD EPYC, Intel Xeon).", "r²SCAN+rVV10 relaxations from both sides of the highest top, in VASP, 5 runs (107 atoms): 2,062 to 3,849 s each on 16 vCPUs (AMD EPYC, Intel Xeon).", "single points in r²SCAN+rVV10, in VASP, 10 runs (105 atoms): 363 to 780 s each on 16 vCPUs (AMD EPYC, Intel Xeon).", "r²SCAN+rVV10 vibrations of the gas in the held film, in VASP, 10 runs (107 atoms): 759 to 1,488 s each on 16 vCPUs (AMD EPYC, Intel Xeon)."]}